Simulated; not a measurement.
{"formula": "Nd4O4Se3", "space_group": "Amm2", "property": "dielectric response", "method": {"name": "r²SCAN perturbation theory, at 0 K", "program": "our DFT code", "known_error": "In our tests against measurements, in r²SCAN, electronic permittivities of main-group and closed-shell compounds were typically 4% too high (65 crystals), and static ones from 20 to 40 were 16% off (20, mostly measured at room temperature); in oxides with 4f in the core, three electronic ones were within 7% and four static ones under 30 were 1 to 22% off."}, "notes": ["The indices and the reflectance, at normal incidence, hold well below the gap and above the vibrations, and the polarisability is by Clausius and Mossotti's relation. A single permittivity is a mean over directions, and the single index and the reflectance follow from the mean electronic permittivity. The principal indices are listed lowest first, and the birefringence is their spread.", "Tensors have x along a and y in the plane of a and b, and a Born tensor is that of the atom at its site's listed position, with a row for each direction of the field. An element's sites are numbered in the structure's order.", "The listed frequencies are harmonic, at Γ and transverse, with each degenerate set given once. Stability away from Γ wasn't calculated.", "The static permittivity is for a cell that keeps its shape, so it leaves out any part from a piezoelectric strain.", "The remaining notes are on the crystal's structure and ground state.", "Nd is calculated as trivalent, with its 4f electrons held in the core, so their moment and levels are left out. Its PAW file is pslibrary's, regenerated with an added f projector that was set by agreement with VASP.", "The gap in r²SCAN is typically 20 to 30% too narrow, by our tests."], "caution": "Some of these results are doubtful; see the notes after them.", "values": {"static_permittivity": 21.0, "electronic_permittivity": 7.3, "ionic_permittivity": 13.8, "refractive_index": 2.7, "principal_refractive_indices": [2.217, 2.342, 3.389], "birefringence": 1.171, "reflectance_below_the_gap": 0.211, "electronic_polarisability_Å3_per_formula_unit": 35.7, "static_permittivity_tensor": [[34.2, 0, 0], [0, 17.4, 0], [0, 0, 11.6]], "electronic_permittivity_tensor": [[11.5, 0, 0], [0, 5.49, 0], [0, 0, 4.92]], "born_charges_e": [{"site": "Nd1", "mean": 4.27, "tensor": [[4.28, 0, 0], [0, 4.6, 0], [0, 0, 3.92]]}, {"site": "Nd2", "mean": 3.87, "tensor": [[3.29, 0, 0], [0, 4.45, 0], [0, 0, 3.86]]}, {"site": "Nd3", "mean": 4.13, "tensor": [[4.16, 0, -0.1], [0, 4.49, 0], [-0.29, 0, 3.74]]}, {"site": "O1", "mean": -2.86, "tensor": [[-2.73, 0, 0], [0, -3.21, 0], [0, 0, -2.64]]}, {"site": "O2", "mean": -2.82, "tensor": [[-3.08, 0, 0], [0, -2.88, 0], [0, 0, -2.51]]}, {"site": "O3", "mean": -2.84, "tensor": [[-3.02, 0, 0.35], [0, -2.94, 0], [0.26, 0, -2.56]]}, {"site": "Se1", "mean": -3.36, "tensor": [[-5.66, 0, 0], [0, -2.48, 0], [0, 0, -1.94]]}, {"site": "Se2", "mean": -0.83, "tensor": [[0.8, 0, 0.87], [0, -1.79, 0], [-0.09, 0, -1.52]]}], "infrared_active_frequencies_cm-1": [48, 72, 91, 93, 100, 118, 118, 126, 128, 132, 138, 149, 187, 188, 194, 215, 322, 334, 336, 351, 355, 401, 435, 457, 475, 476, 504], "permittivity_that_each_adds": [3.89, 0.2, 0.02, 0.04, 1.78, 1.64, 0.33, 0.7, 0.0, 0.11, 0.74, 0.11, 0.0, 0.04, 0.0, 0.02, 1.2, 0.03, 1.55, 0.53, 0.04, 0.09, 0.67, 0.01, 0.0, 0.03, 0.0], "other_optical_frequencies_cm-1": [98, 136, 396], "highest_polar_longitudinal_frequency_cm-1": 524}, "structure": {"cell": {"a": 8.494, "b": 4.016, "c": 12.955}, "sites": [["Nd", "2a", 0, 0, 0], ["Nd", "2b", 0.5, 0, 0.017], ["Nd", "4c", 0.2367, 0, 0.6827], ["O", "2a", 0, 0, 0.5875], ["O", "2b", 0.5, 0, 0.6151], ["O", "4c", 0.244, 0, 0.087], ["Se", "2a", 0, 0, 0.3112], ["Se", "4c", 0.3541, 0, 0.3551]], "relaxed_in": "r²SCAN", "starting_structure": "a measured one from the Crystallography Open Database"}, "ground_state": {"method": "r²SCAN", "program": "our DFT code", "energy_above_hull_meV_per_atom": 0, "magnetic_order_without_4f_moments": "none"}, "notes_on_the_results": {"notes": ["The k-mesh may be coarse for the vibrations. It wasn't refined further, since a small error in their forces would change the static permittivity by under 4%.", "Of the 13.8 that the ions add to the mean permittivity, 3.89 comes from the vibration at 48 cm⁻¹ (kinetic energy 70% Se and 26% Nd), 1.78 from that at 100 cm⁻¹ (61% Se and 38% Nd) and 1.64 from that at 118 cm⁻¹ (81% Se and 19% Nd). The polar vibrations' mean frequency, weighted by what each adds and taken over inverse squares, is 79 cm⁻¹.", "The lowest optical vibration's kinetic energy is 70% Se and 26% Nd, and the highest one's 97% O."]}, "run_times": {"this_property": ["Our DFT code, r²SCAN DFPT Γ-point phonons, permittivity and Born charges with their ground state (11 atoms, 80 k-points, 2,240-point k-mesh for the field's response in a reduced basis): 13 min on 16 vCPUs (AMD EPYC)."]}}